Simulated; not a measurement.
{"formula": "Y2MnIr4P3", "space_group": "P-4m2", "property": "relaxed structure and formation energy", "method": {"name": "r²SCAN", "program": "our DFT code", "known_error": "On magnetic metals in our tests, it missed measured formation enthalpies by 0.08 eV per atom and volumes by 2% on average. Its competing phases and elements may have used any of our builds. Put on one zero, their energies agreed within 0.13 meV per atom in nine of ten, but about one magnetic run in fifty ended in another state."}, "notes": ["A learned potential took the relaxation's first steps, and DFT finished it. No distortion of lower symmetry was looked for, except any that an order of spins or orbitals brings, so the crystal may be unstable against one.", "The values with spin–orbit coupling rest on a further run, with no atom moved and the spins started along c. All the others leave it out. In our tests on six compounds, our DFT code and VASP differed by 0.01 eV per atom on average in the coupling's effect on the formation energy.", "The hull is built from a list of measured and predicted phases of these elements, in the same method. Most of those were relaxed by a learned potential and then loosely by DFT, which in a few left the potential's cell as it was.", "In our tests the cohesive energies of 22 transition metals missed by 0.4 eV per atom on average, and a compound carries its elements' errors in proportion.", "The states at the Fermi level are averaged over about 0.1 eV.", "A label such as Ir1 counts that element's sites, in the structure's order.", "Our list of phases has no other structure of this formula, so none was compared.", "r²SCAN can give a metal moments that are too large, or that the real one lacks, and can choose the wrong order."], "values": {"formation_energy_eV_per_atom": -1.048, "energy_above_hull_meV_per_atom": 46, "cohesive_energy_eV_per_atom": 6.06, "band_gap_eV": 0.0, "states_at_fermi_level_per_eV_per_atom": 0.37, "unenhanced_sommerfeld_coefficient_mJ_per_K2_per_mol_of_atoms": 0.87, "density_g_per_cm3": 11.25, "volume_Å3_per_atom": 16.16, "magnetic_order": "antiferromagnetic", "kind_of_order_is_decided_in_this_method": true, "net_moment_μB_per_formula_unit": 0.0, "formation_energy_with_spin_orbit_eV_per_atom": -1.033, "band_gap_with_spin_orbit_eV": 0.0, "states_at_fermi_level_with_spin_orbit_per_eV_per_atom": 0.35, "dimensions_of_bonding": 3, "is_polar": false, "nearest_neighbours_Å": {"Ir–P": 2.27, "Mn–Ir": 2.41, "Y–P": 3.06}, "neighbours": {"Y": "6 P (4 at 3.06 and 2 at 3.21 Å), 8 Ir (4 at 3.09 and 4 at 3.18 Å) and 2 Mn at 3.21 Å [YP₆ trigonal prism; 1 more P at 3.83 Å]", "Mn": "4 Ir at 2.41 Å, 4 P at 2.85 Å and 4 Y at 3.21 Å", "Ir1 and Ir2": "4 P at 2.44 Å, 4 Ir at 2.85 Å and 4 Y at 3.18 Å [IrP₄ tetrahedron]", "Ir3": "3 P (1 at 2.27 and 2 at 2.41 Å), 2 Mn at 2.41 Å and 4 Y at 3.09 Å", "P1": "4 Ir at 2.41 Å, 4 Mn at 2.85 Å and 4 Y at 3.21 Å [distorted PIr₄Mn₄Y₄ cuboctahedron]", "P2": "5 Ir (1 at 2.27 and 4 at 2.44 Å) and 4 Y at 3.06 Å"}, "lowest_mixture_of_other_formulas": [{"formula": "Y4Ir8P7", "space_group": "P2_1/m", "share_of_atoms": 0.475, "formation_energy_eV_per_atom": -1.161, "structure_is_by_analogy": true}, {"formula": "Y2Ir4P3", "space_group": "I-4m2", "share_of_atoms": 0.225, "formation_energy_eV_per_atom": -1.162, "structure_is_from": "our own calculations"}, {"formula": "MnIr", "space_group": "P4/mmm", "share_of_atoms": 0.2, "formation_energy_eV_per_atom": -0.471, "structure_is_by_analogy": true}, {"formula": "YP", "space_group": "Fm-3m", "share_of_atoms": 0.1, "formation_energy_eV_per_atom": -1.872, "structure_is_from": "the Materials Project"}], "energy_above_that_mixture_meV_per_atom": 46}, "structure": {"cell": {"a": 4.037, "c": 9.913}, "sites": [["Y", "2g", 0, 0.5, 0.2515], ["Mn", "1a", 0, 0, 0], ["Ir", "1c", 0.5, 0.5, 0.5], ["Ir", "1d", 0, 0, 0.5], ["Ir", "2g", 0, 0.5, 0.8668], ["P", "1b", 0.5, 0.5, 0], ["P", "2g", 0, 0.5, 0.6379]], "relaxed_in": "r²SCAN", "before_relaxation": {"source": "a calculated one from the Alexandria database", "space_group": "P-4m2", "cell": {"a": 4.057, "c": 9.907}, "sites": [["Y", "2g", 0, 0.5, 0.2487], ["Mn", "1a", 0, 0, 0], ["Ir", "1c", 0.5, 0.5, 0.5], ["Ir", "1d", 0, 0, 0.5], ["Ir", "2g", 0, 0.5, 0.87], ["P", "1b", 0.5, 0.5, 0], ["P", "2g", 0, 0.5, 0.6388]]}}, "notes_on_the_results": {"notes": ["Through its 6 P, Y shares faces with 2 Y, edges with 2 Y, 2 Mn and 9 Ir, and corners with 8 Y (Y–P–Y 127 to 138°), 4 Mn and 10 Ir. Through its 4 P, Mn shares edges with 4 Y, 4 Mn and 4 Ir, and corners with 8 Y, 4 Mn (Mn–P–Mn 180°) and 8 Ir. Through their 4 P, Ir1 and Ir2 each share edges with 4 Y and 4 Ir, and corners with 8 Y and 8 Ir (Ir–P–Ir 112 to 124°). Through its 3 P, Ir3 shares edges with 5 Y and 2 Mn, and corners with 2 Y, 4 Mn and 10 Ir (Ir–P–Ir 107 to 124°).", "The formation energy is relative to hcp Y (ferromagnetic in r²SCAN, unlike the real metal; the moments lower that metal by about 40 meV per Y atom), antiferromagnetic δ-Mn (lower in r²SCAN than its usual form), fcc Ir and black P (measured enthalpies usually start from red P or else from white P, which lies higher)."]}, "run_times": {"relaxation_and_ground_state": ["The learned potential PET-OMat, first guess at the structure, which DFT may not use (10 atoms): 9 s on 4 vCPUs (AMD EPYC).", "Our DFT code, r²SCAN single point, 5 runs (10 atoms, spin-polarised): from 14 s (64 k-points) to 25 s (294 k-points, light settings) on 4 vCPUs (AMD EPYC), summing to 1.8 min.", "Our DFT code, r²SCAN single point, 10 runs (spin-polarised): from 12 s (20 atoms, 147 k-points, light settings) to 85 s (40 atoms, 144 k-points) on 16 vCPUs (AMD EPYC), summing to 4.7 min.", "Our DFT code, r²SCAN relaxation, 4 runs (spin-polarised): from 23 s (10 atoms, 256 k-points, 7 steps) to 1.8 min (40 atoms, 81 k-points, 7 steps) on 16 vCPUs (AMD EPYC), summing to 3.4 min.", "Our DFT code, r²SCAN single point with band energies (20 atoms, 288 k-points, bands at 88 k-points, spin-polarised): 61 s on 16 vCPUs (AMD EPYC).", "Our DFT code, r²SCAN single point with density of states (20 atoms, 75 k-points, 600-point k-mesh for the density of states, spin-polarised): 33 s on 16 vCPUs (AMD EPYC).", "Our DFT code, r²SCAN+SOC single point with density of states (20 atoms, 75 k-points, 600-point k-mesh for the density of states): 65 s on 16 vCPUs (AMD EPYC).", "Together these used 3.0 vCPU-hours."]}}